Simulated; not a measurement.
{"formula": "C7H4Ag2O6S", "space_group": "C2/c", "property": "spin–orbit splittings at the band edges", "method": {"name": "r²SCAN with spin–orbit coupling", "program": "dft", "known_error": "In our tests on 11 semiconductors with no atom heavier than tellurium, r²SCAN's split-off energies were typically 5% under the measured ones (in Carrier and Wei, arXiv:cond-mat/0403409), while its gaps are usually too narrow, and its spin splittings have had only one test against measurement (Sakano et al., arXiv:1205.3005)."}, "notes": ["The bands, and so the gap, were made self-consistent with spin–orbit coupling, with no atom moved.", "The crystal has an inversion, which with time reversal keeps every level twofold, so no band's spins are split.", "Coordinates of k are in the reciprocal axes of the conventional cell.", "The remaining notes are on the crystal's structure and ground state.", "r²SCAN+rVV10 puts Cu's and Ag's filled d levels too high, so such a compound's gap is typically 0.6 to 1.1 eV too narrow, and can close."], "caution": "The crystal's structure or ground state is in some doubt; see the notes after the results.", "structure": {"cell": {"a": 19.048, "b": 8.177, "c": 11.267, "beta": 106.7}, "sites": [["Ag", "8f", 0.0151, 0.1424, 0.4053], ["Ag", "8f", 0.0412, 0.4714, 0.1242], ["H", "8f", 0.1186, 0.1487, 0.9515], ["H", "8f", 0.149, 0.2449, 0.2633], ["H", "8f", 0.2366, 0.2925, 0.7971], ["H", "8f", 0.2404, 0.0885, 0.9576], ["C", "8f", 0.1279, 0.4465, 0.4393], ["C", "8f", 0.176, 0.0102, 0.5698], ["C", "8f", 0.1763, 0.1187, 0.6664], ["C", "8f", 0.1974, 0.4206, 0.4053], ["C", "8f", 0.1978, 0.3133, 0.3095], ["C", "8f", 0.2386, 0.2077, 0.7246], ["C", "8f", 0.2393, 0.006, 0.0323], ["O", "8f", 0.0394, 0.2121, 0.6155], ["O", "8f", 0.0687, 0.3991, 0.3589], ["O", "8f", 0.0783, 0.0235, 0.2509], ["O", "8f", 0.1138, 0.0754, 0.0192], ["O", "8f", 0.1188, 0.2497, 0.8252], ["O", "8f", 0.1318, 0.4886, 0.0413], ["S", "8f", 0.098, 0.1413, 0.718]], "relaxed_in": "r²SCAN+rVV10", "starting_structure": "a measured one from the Crystallography Open Database"}, "values": {"r²SCAN_gap_without_the_coupling_eV": 2.93, "r²SCAN_gap_with_the_coupling_eV": 2.9, "valence_top_at": "zone-boundary point k = (1, 0, 0)", "conduction_bottom_at": "near k = (0.21, 0, −0.25)", "valence_spin_splitting_meV": 0, "valence_spin_splitting_coefficient_α_eV_Å": 0, "conduction_spin_splitting_meV": 0, "conduction_spin_splitting_coefficient_α_eV_Å": 0}, "ground_state": {"method": "r²SCAN+rVV10", "program": "dft", "energy_above_hull_meV_per_atom": 236, "magnetic_order": "none"}, "notes_on_the_results": {"notes": ["Without the coupling, neither edge is a threefold level that lies clear of the other bands, so no split-off energy is given.", "The remaining notes are on the crystal's structure and ground state.", "Its volume ends 5% smaller than in the measured structure from which it began."]}, "run_times": {"this_property": ["r²SCAN single point, 2 runs (80 atoms): 13 s (15 k-points) and 38 s (50 k-points) on 16 vCPUs (Intel Xeon).", "r²SCAN single point with band energies, 2 runs (80 atoms, 15 k-points): 39 s (bands at 18 k-points) and 45 s (bands at 50 k-points) on 16 vCPUs (Intel Xeon).", "r²SCAN+SOC single point with band energies (80 atoms, 15 k-points, with a search for the band edges over many further k-points): 85 s on 16 vCPUs (Intel Xeon).", "Together these used 59 vCPU-minutes."]}}